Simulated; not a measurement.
{"formula": "SrAs2", "space_group": "P2_1/c", "property": "spin–orbit splittings at the band edges", "method": {"name": "r²SCAN with spin–orbit coupling", "program": "dft", "known_error": "In our tests on 11 semiconductors with no atom heavier than tellurium, r²SCAN's split-off energies were typically 5% under the measured ones (in Carrier and Wei, arXiv:cond-mat/0403409), while its gaps are usually too narrow, and its spin splittings have had only one test against measurement (Sakano et al., arXiv:1205.3005)."}, "notes": ["The bands, and so the gap, were made self-consistent with spin–orbit coupling, with no atom moved.", "The crystal has an inversion, which with time reversal keeps every level twofold, so no band's spins are split.", "Coordinates of k are in the reciprocal axes of the conventional cell."], "caution": "The crystal's structure or ground state is in some doubt; see the notes after the results.", "structure": {"cell": {"a": 6.44, "b": 12.361, "c": 7.833, "beta": 128.28}, "sites": [["Sr", "2a", 0, 0, 0], ["Sr", "4e", 0.3022, 0.1738, 0.6042], ["As", "4e", 0.1348, 0.6903, 0.8143], ["As", "4e", 0.2932, 0.625, 0.3669], ["As", "4e", 0.4383, 0.5894, 0.145]], "relaxed_in": "r²SCAN+rVV10", "starting_structure": "a guess, made by putting other elements into another crystal's structure, and relaxing or resizing it with learned potentials"}, "values": {"r²SCAN_gap_without_the_coupling_eV": 0.76, "r²SCAN_gap_with_the_coupling_eV": 0.75, "valence_top_at": "near k = (0.44, 0.01, −0.11)", "conduction_bottom_at": "Γ", "valence_spin_splitting_meV": 0, "valence_spin_splitting_coefficient_α_eV_Å": 0, "conduction_spin_splitting_meV": 0, "conduction_spin_splitting_coefficient_α_eV_Å": 0}, "ground_state": {"method": "r²SCAN+rVV10", "program": "dft", "energy_above_hull_meV_per_atom": 31, "magnetic_order": "none"}, "notes_on_the_results": {"notes": ["Without the coupling, neither edge is a threefold level that lies clear of the other bands, so no split-off energy is given.", "The remaining notes are on the crystal's structure and ground state.", "Another structure of this formula, one built by analogy with a form of SrSb₂, in space group P2_1/m, lies 5 meV per atom below the crystal.", "At its size, the gap in r²SCAN+rVV10 is typically 20 to 40% too narrow, by our tests, and can be under half the real one."]}, "run_times": {"this_property": ["r²SCAN single point (18 atoms, 18 k-points): 14 s on 4 vCPUs (Intel Xeon).", "r²SCAN single point (18 atoms, 84 k-points): 13 s on 16 vCPUs (AMD EPYC).", "r²SCAN single point with band energies, 3 runs (18 atoms, 48 k-points): from 6 s (bands at 10 k-points) to 19 s (bands at 123 k-points) on 16 vCPUs (AMD EPYC), summing to 43 s.", "r²SCAN+SOC single point with band energies (18 atoms, 40 k-points, with a search for the band edges over many further k-points): 30 s on 16 vCPUs (AMD EPYC).", "Together these used 24 vCPU-minutes."]}}